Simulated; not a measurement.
{"formula": "PdSnSb", "space_group": "F-43m", "property": "Mössbauer parameters", "of": {"nucleus": "119Sn"}, "method": {"name": "r²SCAN", "program": "dft", "known_error": "In our tests its isomer shifts missed 27 measured ones by 0.12 mm/s on average, and its splittings were typically a quarter off, and too large for tin(II)."}, "notes": ["The parameters are for atoms at rest. Velocities are for the γ ray of 23.87 keV.", "The isomer shift is against CaSnO₃ or SnO₂, from the density at the nucleus by a straight line that is fitted to the measured shifts of 27 sites. How well it ranks similar crystals hasn't been tested.", "The values leave out spin–orbit coupling."], "structure": {"cell": {"a": 6.549}, "sites": [["Pd", "4a", 0, 0, 0], ["Sn", "4c", 0.25, 0.25, 0.25], ["Sb", "4d", 0.75, 0.75, 0.75]], "relaxed_in": "r²SCAN", "starting_structure": "a calculated one from the Alexandria database"}, "values": {"sites": {"Sn": {"isomer_shift_mm_per_s": 2.53, "quadrupole_splitting_mm_per_s": 0}}}, "ground_state": {"method": "r²SCAN", "program": "dft", "energy_above_hull_meV_per_atom": 82, "magnetic_order": "none"}, "notes_on_the_results": {"notes": ["By Löwdin's projections, Sn's valence shell holds 1.61 s and 2.41 p electrons. These counts move charge from anions to cations, so they compare only between sites with like neighbours, and to about 0.03 electron. In a few test crystals an s electron was worth about +3.6 mm/s of shift, and a p electron −0.4.", "The remaining notes are on the crystal's structure and ground state.", "The crystal lies 82 meV per atom above another structure of this formula, one built by analogy with a form of PtSnSb, in space group P2_1/c."]}, "run_times": {"this_property": ["r²SCAN single point with electric field gradients, 2 runs (3 atoms): 10 s (18×18×18 k-mesh) and 18 s (24×24×24 k-mesh) on 4 vCPUs (AMD EPYC).", "r²SCAN single point (3 atoms, 15×15×15 k-mesh): 8 s on 4 vCPUs (AMD EPYC).", "Together these used 2.4 vCPU-minutes."]}}